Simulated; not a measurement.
{"formula": "Rb2Li2PbO4", "space_group": "C2/m", "property": "spin–orbit splittings at the band edges", "method": {"name": "r²SCAN with spin–orbit coupling", "program": "dft", "known_error": "In our tests on 11 semiconductors with no atom heavier than tellurium, r²SCAN's split-off energies were typically 5% under the measured ones (in Carrier and Wei, arXiv:cond-mat/0403409), while its gaps are usually too narrow, and its spin splittings have had only one test against measurement (Sakano et al., arXiv:1205.3005)."}, "notes": ["The bands, and so the gap, were made self-consistent with spin–orbit coupling, with no atom moved.", "The crystal has an inversion, which with time reversal keeps every level twofold, so no band's spins are split.", "Coordinates of k are in the reciprocal axes of the conventional cell.", "The remaining notes are on the crystal's structure and ground state.", "The gap in r²SCAN is typically 20 to 30% too narrow, by our tests."], "structure": {"cell": {"a": 12.331, "b": 3.43, "c": 6.505, "beta": 109.21}, "sites": [["Rb", "4i", 0.1401, 0, 0.5613], ["Li", "4i", 0.3185, 0, 0.0113], ["Pb", "2a", 0, 0, 0], ["O", "4i", 0.1871, 0, 0.1289], ["O", "4i", 0.4796, 0, 0.2124]], "relaxed_in": "r²SCAN", "starting_structure": "a calculated one from the Alexandria database"}, "values": {"r²SCAN_gap_without_the_coupling_eV": 2.08, "r²SCAN_gap_with_the_coupling_eV": 2.1, "valence_top_at": "zone-boundary point k = (1, 0, −0.5)", "conduction_bottom_at": "Γ", "valence_spin_splitting_meV": 0, "valence_spin_splitting_coefficient_α_eV_Å": 0, "conduction_spin_splitting_meV": 0, "conduction_spin_splitting_coefficient_α_eV_Å": 0}, "ground_state": {"method": "r²SCAN", "program": "dft", "energy_above_hull_meV_per_atom": 0, "magnetic_order": "none"}, "notes_on_the_results": {"notes": ["Without the coupling, neither edge is a threefold level that lies clear of the other bands, so no split-off energy is given."]}, "run_times": {"this_property": ["r²SCAN+SOC single point with band energies (9 atoms, 80 k-points, with a search for the band edges over many further k-points): 6 s on 16 vCPUs (AMD EPYC)."]}}